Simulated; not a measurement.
{"formula": "CaNi2Si", "space_group": "P6_3/mmc", "property": "surface energy and work function", "of": {"face": "(1 0 -1 0)", "terminations": ["2 Si, with CaNi2 at 1.14 Å beneath it as cut", "CaNi2, with CaNi2 at 1.14 Å beneath it as cut"]}, "method": {"name": "r²SCAN on a slab", "program": "dft", "known_error": "In our r²SCAN tests, work functions were 0.2 eV too low on average and up to 0.7 (37 faces of 16 crystals), and five elements' mean surface energies within 21% of measurement; compounds' are untested."}, "notes": ["The slab has no spin, so any moment that Ni would take up at the face is left out.", "The surface stress is rough: in our test on one face of a metal, it went from 0.8 to 1.9 N/m with the mesh and the thickness.", "The cut breaks 15.4 Ca–Si (3.36 Å), 15.4 Ni–Si (2.32 Å), 10.2 Ca–Ni (3.09 Å) and 5.1 Ni–Ni (2.41 Å) bonds per nm², for the two new faces together.", "The slab's two sides differ, so its energy and stress are their means, and any pair of numbers is in the order of the terminations.", "The slab is bare and stoichiometric. A learned potential (PET-OMat) chose its cut and starting positions, from which r²SCAN relaxed it, with its middle held. A reconstruction may have been missed, and no other thickness was tried."], "structure": {"cell": {"a": 3.958, "c": 9.859}, "sites": [["Ca", "2c", "1/3", "2/3", 0.25], ["Ni", "4f", "1/3", "2/3", 0.5385], ["Si", "2a", 0, 0, 0]], "relaxed_in": "r²SCAN", "starting_structure": "a measured one from the Crystallography Open Database", "slab": {"atoms": 24, "thickness_A": 10.3, "surface_cell": {"a": 3.96, "b": 9.86, "gamma": 90.0}}}, "values": {"mean_surface_energy_J_per_m2": 1.78, "work_function_eV": [4.46, 3.46], "mean_tensile_surface_stress_averaged_over_directions_N_per_m": -0.1, "outer_atoms_move_out_from_slab_middle_A": [{"Si": -0.23}, {"Ca": -0.14, "Ni": -0.16}]}, "ground_state": {"method": "r²SCAN", "program": "dft", "energy_above_hull_meV_per_atom": 0, "magnetic_order": "none"}, "notes_on_the_results": {"notes": ["Another cut of this face gives 1.77 J/m², as the mean of its two sides.", "Another cut of this face gives 1.78 J/m²."]}, "run_times": {"this_property": ["The learned potential PET-OMat, first guess at the structure, which DFT may not use (8 atoms): 10 s on 4 vCPUs (AMD EPYC).", "The learned potential PET-OMat, screening and relaxations of candidate slabs, 3 runs (at most 112 atoms): from 38 s (1 face) to 3.4 min (14 faces) on 16 vCPUs, summing to 4.8 min.", "r²SCAN relaxation in a fixed cell, 7 runs (cell with vacuum): from 19 s (16 atoms, 100 k-points, 4 steps) to 2.6 min (32 atoms, 40 k-points, 4 steps) on 16 vCPUs (AMD EPYC), summing to 10 min.", "r²SCAN single point, 10 runs: from 18 s (16 atoms, 196 k-points, cell with vacuum) to 2.4 min (32 atoms, 84 k-points, cell with vacuum) on 16 vCPUs (AMD EPYC), summing to 12 min.", "r²SCAN single point, 3 runs (8 atoms): from 18 s (1,372 k-points) to 2.1 min (1,764 k-points) on 4 vCPUs (AMD EPYC), summing to 3.7 min.", "Together these used 7.4 vCPU-hours.", "These runs were for 7 cuts of its faces together."]}}